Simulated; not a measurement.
{"formula": "BaNb2O6", "space_group": "Pbam", "property": "elastic stiffness", "method": {"name": "r²SCAN, from the stresses under strains of about 1% with the atoms relaxed, at 0 K", "program": "dft", "known_error": "In our tests of r²SCAN on semiconductors and insulators without moments, the bulk modulus was typically 6% from the measured one (167 crystals), and the shear modulus 4%, mostly too high (57)."}, "notes": ["The constants are the independent ones, in Voigt's notation, with x along a and y in the plane of a and b.", "The first three moduli are a polycrystal's, as Hill's means of Reuss's and Voigt's bounds, and they give the sound speeds and the Debye temperature. The hydrostatic bulk modulus is a single crystal's, in the limit of zero pressure. The minimum conductivity is Cahill's estimate of what vibrations alone would carry in the same solid fully disordered, at high temperature, and isn't the crystal's.", "An elastically stable crystal can still have unstable vibrations.", "The remaining notes are on the crystal's structure and ground state.", "A measured crystal that otherwise matches it is reported with a distortion to a lower symmetry, which the calculated one lacks.", "In a wide-gap oxide of Ti, V, Nb, Ta, Mo or W, the gap in r²SCAN is typically 0 to 15% below the measured edge of absorption, by our tests."], "values": {"bulk_modulus_GPa": 128, "shear_modulus_GPa": 61.8, "young_modulus_GPa": 160, "poisson_ratio": 0.29, "elastically_stable": true, "elastic_constants_GPa": {"C11": 193, "C12": 97.4, "C13": 118, "C22": 133, "C23": 64.2, "C33": 372, "C44": 59.6, "C55": 87.5, "C66": 54.2}, "density_g_per_cm3": 5.57, "hydrostatic_bulk_modulus_GPa": 117, "bulk_modulus_bounds_GPa": [117, 140], "shear_modulus_bounds_GPa": [55.4, 68.2], "universal_anisotropy_index": 1.3, "bulk_over_shear_modulus": 2.08, "young_moduli_along_x_y_z_GPa": [107, 83.8, 300], "linear_compressibilities_along_x_y_z_per_TPa": [1.51, 5.83, 1.2], "longitudinal_sound_speed_km_per_s": 6.15, "transverse_sound_speed_km_per_s": 3.33, "mean_sound_speed_km_per_s": 3.72, "debye_temperature_K": 461, "minimum_lattice_thermal_conductivity_W_per_m_K": 1.2}, "measured": ["Measured on Ba(NbO3)2 (phase not stated): density 5.44 g/cm³."], "structure": {"cell": {"a": 6.13, "b": 10.47, "c": 3.897}, "sites": [["Ba", "2a", 0, 0, 0], ["Nb", "4h", 0.0447, 0.3483, 0.5], ["O", "4g", 0.0925, 0.3483, 0], ["O", "4h", 0.1136, 0.8048, 0.5], ["O", "4h", 0.1955, 0.5397, 0.5]], "relaxed_in": "r²SCAN", "starting_structure": "a measured one from the Crystallography Open Database"}, "ground_state": {"method": "r²SCAN", "program": "dft", "energy_above_hull_meV_per_atom": 0, "magnetic_order": "none"}, "notes_on_the_results": {"notes": ["The remaining notes are on the crystal's structure and ground state.", "The crystal's relaxation began in space group P2_1/c with 18 atoms in the primitive cell, and ended within 0.03 Å of the higher symmetry of space group Pbam."]}, "run_times": {"this_property": ["r²SCAN relaxation in a fixed cell for the elastic constants, 9 runs (18 atoms, 72 k-points): from 9 s (3 steps) to 75 s (10 steps) on 16 vCPUs, summing to 6.7 min."]}}